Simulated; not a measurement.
{"formula": "Ba2OF2", "space_group": "P4_2/mcm", "property": "refractive index and optical absorption", "method": {"name": "r²SCAN by independent particles, moved to HSE06's gap, without excitons, local fields, phonons or spin–orbit coupling", "program": "dft", "known_error": "In our tests on 54 crystals with direct gaps over 1.2 eV, it missed the refractive index measured below the gap by 3% on average, while Abbe numbers were about a quarter too high, and absorption near the edge was often only half the measured."}, "notes": ["The onsets share the error of HSE06's gap. In our tests on 150 semiconductors to which it gave 1 to 4 eV, HSE06 missed the measured gap by 0.3 eV on average, and was up to about 1 eV too narrow in ionic ones.", "The remaining notes are on the crystal's structure and ground state.", "The gap in r²SCAN is typically 20 to 30% too narrow, by our tests."], "values": {"refractive_index_at_long_wavelengths": 1.65, "electronic_permittivity": 2.73, "refractive_index_at_589_nm": 1.69, "refractive_index_at_589_nm_by_polarisation": {"across c": 1.68, "along c": 1.71}, "birefringence_at_long_wavelengths": 0.027, "birefringence_at_589_nm": 0.031, "abbe_number": 22, "onset_of_direct_absorption_at_1_per_μm_eV": 3.7, "onset_above_band_gap_eV": 0.09, "onset_of_direct_absorption_at_10_per_μm_eV": 4.34, "direct_absorption_at_589_nm_per_μm": 0, "efficiency_of_an_ideal_solar_cell_0.5_μm_thick_by_direct_absorption_percent": 0.5}, "structure": {"cell": {"a": 6.295, "c": 6.29}, "sites": [["Ba", "4i", 0.2121, 0.2121, 0], ["O", "2b", 0, 0, 0.25], ["F", "4e", 0, 0.5, 0.25]], "relaxed_in": "r²SCAN", "starting_structure": "a calculated one from the Open Quantum Materials Database"}, "ground_state": {"method": "r²SCAN", "program": "dft", "energy_above_hull_meV_per_atom": 100, "magnetic_order": "none"}, "notes_on_the_results": {"notes": ["Every transition is moved up by 0.84 eV, which makes the least direct gap 3.68 eV, as in HSE06. The band gap in HSE06 is 3.61 eV, and without phonons nothing is absorbed between the two.", "The transition across r²SCAN's least direct gap, at Γ, is weak: its Kane energy 2|p|²/m is 0.87 eV, as a mean over polarisations (0.00 across c and 2.6 along c). The first transition at that point whose mean Kane energy is 1 eV or more lies 2.46 eV higher.", "Some polarisation reaches 1 per μm at 3.68 eV, and at 3.80 eV all of them do, a spread of 0.12 eV. By axis, it is first reached at 3.80 eV across c and 3.68 eV along c.", "Up to 11 eV, the mean ε₂, smoothed by 0.1 eV, has peaks of 2.1 at 4.7 eV, 1.1 at 6.3 eV and 2.7 at 9.3 eV.", "The remaining notes are on the crystal's structure and ground state.", "The crystal's relaxation began in space group C2/m with 10 atoms in the primitive cell, and ended within 0.03 Å of the higher symmetry of space group P4_2/mcm.", "Another structure of this formula, one from Alexandria in space group Ibam, lies 25 meV per atom below the crystal."]}, "run_times": {"this_property": ["HSE06 single point with band energies (10 atoms, 36 k-points, bands at 4 k-points): 9 s on 16 vCPUs (Intel Xeon).", "r²SCAN single point with independent-particle optics (10 atoms, 80 k-points, 106 bands, k·p interpolation between the k-points): 92 s on 4 vCPUs (Intel Xeon).", "r²SCAN single point with independent-particle optics (10 atoms, 80 k-points, 1 k-point for the optics, 41 empty bands): 34 s on 4 vCPUs (Intel Xeon).", "Together these used 11 vCPU-minutes."]}}